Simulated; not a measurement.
{"formula": "ZrN2I4", "space_group": "P-1", "property": "relaxed structure and formation energy", "method": {"name": "r²SCAN+rVV10", "program": "our DFT code", "known_error": "On crystals of molecules or chains in our tests, it missed measured formation enthalpies by 0.07 eV per atom and volumes by 3% on average. Its competing phases and elements may have used any of our builds. Put on one zero, their energies agreed within 0.13 meV per atom in nine of ten, but about one magnetic run in fifty ended in another state."}, "notes": ["The values with spin–orbit coupling rest on a further run, with no atom moved. All the others leave it out. In our tests on six compounds, our DFT code and VASP differed by 0.01 eV per atom on average in the coupling's effect on the formation energy.", "The hull is built from a list of measured and predicted phases of these elements, in the same method. Most of those were relaxed by a learned potential and then loosely by DFT, which in a few left the potential's cell as it was.", "In our tests the cohesive energies of 22 transition metals missed by 0.4 eV per atom on average, and a compound carries its elements' errors in proportion.", "A label such as I1 counts that element's sites, in the structure's order.", "Our list of phases has no other structure of this formula, so none was compared.", "With spin–orbit coupling a gap in r²SCAN+rVV10 is usually too narrow, so it needn't be nearer the real one than the gap without."], "caution": "Some of these results are doubtful; see the notes after them.", "values": {"formation_energy_eV_per_atom": -0.718, "energy_above_hull_meV_per_atom": 53, "cohesive_energy_eV_per_atom": 3.77, "band_gap_eV": 0.63, "gap_is_direct": true, "least_direct_gap_eV": 0.63, "density_g_per_cm3": 4.23, "volume_Å3_per_atom": 35.18, "magnetic_order": "none", "formation_energy_with_spin_orbit_eV_per_atom": -0.707, "band_gap_with_spin_orbit_eV": 0.46, "least_direct_gap_with_spin_orbit_eV": 0.46, "dimensions_of_bonding": 1, "is_polar": false, "nearest_neighbours_Å": {"N–N": 1.1, "Zr–I": 2.77}, "neighbours": {"Zr": "6 I (2 at 2.77 and 4 at 2.92 Å) [ZrI₆ octahedron]", "N": "1 N at 1.10 Å", "I1": "1 Zr at 2.77 Å", "I2": "2 Zr at 2.92 Å (90° apart)"}, "lowest_mixture_of_other_formulas": [{"formula": "ZrI4", "space_group": "P2/c", "share_of_atoms": 0.714, "formation_energy_eV_per_atom": -1.061, "structure_is_from": "the Materials Project"}, {"formula": "N2", "space_group": "P4_2/mnm", "share_of_atoms": 0.286, "formation_energy_eV_per_atom": -0.047, "structure_is_from": "the Materials Project"}], "energy_above_that_mixture_meV_per_atom": 53}, "structure": {"cell": {"a": 4.132, "b": 6.667, "c": 9.609, "alpha": 111.51, "beta": 89.9, "gamma": 90.4}, "sites": [["Zr", "1a", 0, 0, 0], ["N", "2i", 0.1069, 0.0508, 0.504], ["I", "2i", 0.0022, 0.3716, 0.2551], ["I", "2i", 0.5023, 0.1842, 0.8676]], "relaxed_in": "r²SCAN+rVV10", "before_relaxation": {"source": "a calculated one from the Alexandria database", "space_group": "P-1", "cell": {"a": 4.199, "b": 7.067, "c": 11.003, "alpha": 98.88, "beta": 93.18, "gamma": 90.78}, "sites": [["Zr", "1a", 0, 0, 0], ["N", "2i", 0.425, 0.0597, 0.5204], ["I", "2i", 0.0365, 0.2786, 0.2089], ["I", "2i", 0.4887, 0.2119, 0.8892]]}}, "notes_on_the_results": {"notes": ["DFT reaches this structure both by itself and after a learned potential has taken the relaxation's first steps. No distortion of lower symmetry was looked for, except any that an order of spins or orbitals brings, so the crystal may be unstable against one.", "With a gap as narrow as this crystal's, r²SCAN+rVV10 can put the wrong valley lowest, as it does in Ge.", "The crystal's relaxation moved far from the starting structure.", "Through its 6 I, Zr shares edges with 2 Zr. That count leaves out N.", "The strongest bonds, judged by their lengths, form chains and separate N₂ groups, and the shortest contact between those is N–N at 3.32 Å. That joins two of one kind of part, and not parts of different kinds.", "The formation energy is relative to ω-Zr (lower in r²SCAN+rVV10 than its usual form), N₂ molecules and solid I₂.", "No moments survive from a start with parallel spins.", "The band gap is direct, at the zone-boundary point k = (0, 0, 0.5). The conduction bands are as low at Γ, to within 0.01 eV. Here k is in the reciprocal axes of the conventional cell.", "At its size, the gap in r²SCAN+rVV10 is typically 20 to 40% too narrow, by our tests, and can be under half the real one."]}, "run_times": {"relaxation_and_ground_state": ["The learned potential PET-MAD, first guess at the structure, which DFT may not use (7 atoms): 16 s on 4 vCPUs (AMD EPYC).", "Our DFT code, r²SCAN+rVV10 single point, 3 runs (7 atoms): from 20 s (60 k-points) to 28 s (36 k-points, spin-polarised) on 4 vCPUs (Intel Xeon), summing to 75 s.", "Our DFT code, r²SCAN+rVV10 single point, 2 runs (7 atoms, 192 k-points): 11 s each on 16 vCPUs (Intel Xeon).", "Our DFT code, r²SCAN+rVV10 relaxation, 6 runs (7 atoms): from 5 s (36 k-points, 2 steps) to 41 s (60 k-points, 16 steps) on 16 vCPUs (Intel Xeon), summing to 2.0 min.", "Our DFT code, r²SCAN+rVV10 single point with band energies, 2 runs (7 atoms, 96 k-points): 8 s (bands at 40 k-points) and 14 s (bands at 274 k-points) on 16 vCPUs (Intel Xeon).", "Our DFT code, r²SCAN+rVV10 single point with band energies (7 atoms, 96 k-points, bands at 15 k-points): 30 s on 4 vCPUs (Intel Xeon).", "Our DFT code, r²SCAN+rVV10+SOC single point with band energies, 2 runs (7 atoms, 60 k-points): 13 s (bands at 12 k-points) and 21 s (with a search for the band edges over many further k-points) on 16 vCPUs (Intel Xeon).", "Together these used 60 vCPU-minutes."]}}